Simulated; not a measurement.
{"material": "amorphous Ge₃₈Ga₃₀Te₃₂", "family": "selector and phase-change alloys", "design": {"base": "Te", "second": "Ge", "second_percent": 38, "third": "Ga", "third_percent": 30, "fourth": null, "fourth_percent": 0}, "nominal_atomic_percent": {"Ga": 30.0, "Ge": 38.0, "Te": 32.0}, "method": "One cell of this glass, which learned potentials quenched from the melt and DFT then relaxed. One cell's values scatter about the glass's. The melts were cooled under a load, which was chosen to bring six trial glasses near their measured densities. So fast a quench leaves more disorder than a real glass has, and the composition may really crystallise or unmix. VASP then calculated the cells in r²SCAN+rVV10 at one k-point, without spin. A cell counts as relaxed if no force is over 0.15 eV/Å. A learned potential proposes how the ions follow a strain or a field, and directions in which it slides are pinned. That can leave one cell's modulus a fifth too high. The moduli are Voigt's averages, an upper bound. Neighbours are counted within 0.4 Å of the sum of their covalent radii but not across four-membered rings, and their means are over the atoms. The mean bond length averages each kind of bond's median. The formation energy is from the elements' crystals and molecules, whose runs had their own cutoff and k-meshes, with no correction. The electrons' responses are plain r²SCAN's. The spectrum is of independent electrons on a finer mesh, with the empty bands raised by HSE06's shift. Tauc's line is fitted where α is 100,000 to 400,000 per cm. The index is at 1550 nm, from that spectrum alone. The index leaves out the defects' absorption, below the Tauc gap or under 0.25 eV in r²SCAN. A nearly gapless cell's index can be a fifth from the others'.", "check_against_measurements": {"summary": "Against measurements on chalcogenide films and glasses, this method's mean error, and its root-mean-square error in a change, were: density 3% low and 4% (32 cases, and 1 with no value); Young's modulus 14% low and 20% (32 cases); index 7% high and 11% (18 cases); dielectric constant κ 4% high and 24% (8 cases, and 2 with no value); Tauc gap 22% low and 29% (27 cases). Over amorphous materials of all sorts, they were 1% high and 2% for 50 bond lengths, and 1% high and 13% for 53 coordination numbers. Between like materials the Tauc gap did no better than predicting no change. There were too few cases to judge dielectric constant κ. No formation energy or thermal conductivity was compared.", "properties": {"density": {"bar": "met", "least_change_taken_as_resolved": "10%"}, "Young's modulus": {"bar": "missed, with an error in a change of 20%, against a bar of 13% and 44% for predicting no change", "least_change_taken_as_resolved": "22%"}, "refractive index": {"bar": "missed, with an error in a change of 11%, against a bar of 3.5% and 22% for predicting no change", "least_change_taken_as_resolved": "13%"}, "mean bond length": {"bar": "missed, with an error in a change of 2.7% among films, against a bar of 2% and 22% for predicting no change", "least_change_taken_as_resolved": "4%"}, "mean coordination number": {"bar": "missed, with an error in a change of 13% (15% among films), against a bar of 10% and 69% for predicting no change", "least_change_taken_as_resolved": "17%"}}, "failed": {"Tauc gap, between like materials": "an error in a change of 29%, against a bar of 9% and 24% for predicting no change"}}, "atoms_in_the_cell": {"Ga": 30, "Ge": 38, "Te": 32}, "density_g_per_cm3": 5.411, "youngs_modulus_gpa": 51.43, "mean_coordination": 3.58, "mean_bond_length_angstrom": 2.583, "formation_energy_ev_per_atom": -0.052, "bulk_modulus_gpa": 35.383, "shear_modulus_gpa": 20.446, "failures": [], "structure_from_the_learned_potential": {"cubic_cell_side_angstrom": 14.012, "positions_angstrom": {"Ga": [[5.718, 11.101, 11.899], [5.054, 4.696, 10.344], [9.537, 3.816, 6.78], [5.149, 10.813, 7.965], [7.119, 2.257, 12.421], [3.494, 4.111, 5.039], [10.533, 9.824, 4.423], [10.132, 6.09, 3.526], [1.444, 7.848, 5.161], [4.322, 4.752, 1.371], [13.203, 8.706, 8.795], [3.6, 7.955, 12.081], [9.784, 1.806, 1.434], [13.632, 2.82, 5.093], [12.257, 13.426, 3.448], [8.049, 5.903, 6.365], [8.542, 3.806, 11.101], [10.289, 11.89, 0.302], [13.77, 5.383, 12.531], [2.1, 5.749, 1.213], [5.032, 0.599, 9.646], [11.646, 2.343, 9.053], [2.167, 0.678, 2.867], [2.018, 11.832, 13.8], [1.108, 2.818, 10.308], [8.673, 11.241, 5.283], [11.203, 3.743, 0.875], [11.212, 11.795, 7.815], [6.177, 8.271, 1.462], [5.711, 13.904, 1.05]], "Ge": [[0.89, 3.894, 0.142], [0.672, 9.026, 3.099], [1.502, 3.75, 6.326], [1.382, 6.101, 6.891], [2.065, 13.636, 7.805], [6.024, 11.637, 0.278], [0.967, 5.271, 10.42], [13.862, 1.267, 3.207], [3.158, 9.392, 8.355], [13.266, 2.384, 1.106], [5.5, 6.298, 6.714], [0.05, 9.202, 11.023], [12.356, 11.879, 1.567], [2.281, 9.839, 1.292], [13.703, 6.316, 8.596], [3.207, 6.221, 10.418], [2.135, 2.218, 8.155], [6.484, 5.889, 1.7], [12.818, 0.724, 13.26], [12.902, 2.024, 11.115], [13.683, 12.438, 13.618], [2.426, 9.595, 10.665], [10.037, 0.453, 3.469], [4.688, 10.152, 1.798], [2.24, 2.578, 12.598], [8.34, 12.737, 3.409], [4.773, 11.439, 3.898], [3.3, 11.533, 11.731], [2.084, 7.823, 13.947], [12.298, 9.642, 2.51], [8.189, 11.472, 1.343], [3.413, 6.94, 8.099], [11.863, 8.277, 0.43], [9.863, 1.292, 5.816], [10.658, 6.138, 1.157], [13.827, 7.776, 13.006], [4.417, 2.842, 8.894], [12.791, 11.141, 11.727]], "Te": [[8.614, 9.054, 2.129], [7.165, 2.099, 1.02], [7.725, 4.863, 3.752], [2.386, 12.447, 4.346], [8.917, 13.015, 7.27], [5.627, 3.551, 6.658], [8.39, 5.736, 13.861], [0.946, 9.959, 7.093], [4.702, 3.615, 12.814], [2.609, 13.771, 10.532], [9.036, 2.199, 9.046], [6.233, 9.981, 5.63], [7.0, 10.386, 9.712], [10.563, 9.862, 12.56], [11.269, 3.823, 4.431], [11.453, 4.959, 8.532], [3.063, 0.286, 0.367], [4.768, 13.359, 7.35], [4.069, 2.633, 3.02], [10.713, 9.377, 8.579], [12.391, 1.094, 6.843], [12.462, 11.598, 5.457], [10.443, 7.494, 5.687], [5.968, 13.771, 3.766], [6.901, 13.92, 11.269], [4.081, 6.662, 4.388], [10.216, 0.296, 13.176], [7.36, 5.854, 9.977], [12.622, 12.883, 9.773], [6.077, 8.352, 12.756], [11.375, 4.064, 12.158], [0.165, 6.376, 2.87]]}}, "structure_relaxed_by_dft": {"cubic_cell_side_angstrom": 13.997, "positions_angstrom": {"Ga": [[5.825, 11.521, 11.693], [5.068, 4.876, 10.394], [9.68, 4.463, 6.988], [5.145, 10.93, 7.921], [7.069, 2.31, 12.394], [3.44, 4.028, 5.101], [10.627, 9.884, 4.348], [10.125, 6.027, 3.539], [1.496, 7.544, 4.656], [4.282, 4.783, 1.58], [13.241, 8.856, 8.813], [3.786, 7.949, 12.394], [9.647, 1.782, 1.431], [13.544, 2.998, 5.066], [12.156, 13.402, 3.442], [8.043, 6.192, 6.223], [8.528, 3.77, 10.967], [10.305, 11.827, 0.244], [13.766, 5.207, 12.509], [1.986, 5.669, 1.445], [4.818, 0.73, 9.618], [11.673, 2.301, 8.968], [2.003, 0.612, 2.822], [2.032, 11.783, 13.671], [1.056, 2.86, 10.41], [8.578, 11.078, 5.244], [11.161, 3.621, 0.869], [11.194, 11.688, 7.837], [6.252, 8.186, 1.529], [5.652, 13.756, 0.995]], "Ge": [[0.941, 3.822, 0.222], [0.995, 9.629, 3.286], [1.382, 3.899, 6.373], [1.454, 6.308, 6.775], [1.97, 13.644, 7.715], [6.041, 11.485, 0.164], [1.066, 5.418, 10.384], [13.71, 1.305, 3.279], [3.174, 9.502, 8.28], [13.233, 2.325, 1.094], [5.52, 6.385, 6.663], [0.133, 9.153, 11.082], [12.348, 11.842, 1.536], [2.307, 9.858, 1.209], [13.831, 6.449, 8.553], [3.233, 6.51, 10.376], [1.998, 2.375, 8.169], [6.552, 5.791, 1.729], [12.805, 0.723, 13.229], [12.822, 2.042, 11.138], [13.693, 12.45, 13.564], [2.541, 9.432, 10.644], [9.855, 0.284, 3.369], [4.706, 10.042, 1.696], [2.29, 2.596, 12.612], [8.155, 12.574, 3.395], [4.705, 11.265, 3.838], [3.378, 11.487, 11.65], [2.087, 7.691, 0.089], [12.489, 9.611, 2.561], [8.194, 11.394, 1.257], [3.489, 7.075, 7.985], [11.997, 8.208, 0.482], [10.062, 0.834, 5.799], [10.773, 6.056, 1.196], [13.888, 7.658, 12.974], [4.272, 3.042, 8.922], [12.766, 11.087, 11.742]], "Te": [[8.686, 9.007, 2.161], [7.044, 2.027, 1.007], [7.709, 4.808, 3.844], [2.175, 12.128, 4.299], [8.863, 12.849, 7.263], [5.581, 3.608, 6.698], [8.474, 5.672, 13.878], [0.911, 10.267, 7.28], [4.733, 3.731, 12.813], [2.445, 13.683, 10.444], [9.036, 2.367, 8.61], [6.146, 9.863, 5.639], [6.952, 10.264, 9.66], [10.585, 9.692, 12.586], [11.001, 3.693, 4.722], [11.634, 5.05, 8.717], [3.005, 0.26, 0.33], [4.752, 13.481, 7.272], [3.962, 2.516, 3.088], [10.692, 9.286, 8.642], [12.585, 0.993, 6.871], [12.472, 11.633, 5.481], [10.405, 7.551, 5.643], [5.792, 13.681, 3.7], [6.884, 0.01, 11.052], [4.137, 6.536, 4.266], [10.171, 0.258, 13.177], [7.427, 5.957, 9.991], [12.538, 12.815, 9.78], [6.283, 8.201, 12.787], [11.239, 4.032, 12.165], [13.975, 6.01, 3.109]]}}, "run_times": ["melt and quench on a learned NEP in LAMMPS, and an anneal on PET-MAD-S 1.6, 6 runs (100 atoms): 1,274 to 1,743 s each on 4 vCPUs (AMD EPYC).", "r²SCAN+rVV10 relaxation in VASP, 6 runs (100 atoms): 305 to 872 s each on 16 vCPUs (AMD EPYC, Intel Xeon).", "r²SCAN response to a field in VASP, with no result, 3 runs: 59 to 101 s each on 16 vCPUs (AMD EPYC, Intel Xeon).", "r²SCAN+rVV10 elastic constants in VASP, 6 runs (100 atoms): 583 to 1,127 s each on 16 vCPUs (AMD EPYC, Intel Xeon).", "HSE06 levels in VASP, 4 runs (100 atoms): 155 to 249 s each on 16 vCPUs (AMD EPYC).", "r²SCAN optical spectrum in VASP, 4 runs (100 atoms): 338 to 439 s each on 16 vCPUs (AMD EPYC).", "r²SCAN response to a field in VASP (100 atoms): 2,379 s on 16 vCPUs (AMD EPYC).", "r²SCAN+rVV10 force constants in VASP (100 atoms): 616 s on 16 vCPUs (AMD EPYC)."]}